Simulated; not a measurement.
{"formula": "Pd8PtAu3", "space_group": "P-1", "property": "relaxed structure and formation energy", "method": {"name": "r²SCAN", "program": "our DFT code", "known_error": "On alloys and other crystals with few anions or none in our tests, it missed measured formation enthalpies by 0.05 eV per atom and volumes by 1.5% on average. Its competing phases and elements may have used any of our builds. Put on one zero, their energies agreed within 0.13 meV per atom in nine of ten, but about one magnetic run in fifty ended in another state."}, "notes": ["A learned potential took the relaxation's first steps, and DFT finished it. No distortion of lower symmetry was looked for, except any that an order of spins or orbitals brings, so the crystal may be unstable against one.", "The values with spin–orbit coupling rest on a further run, with no atom moved and the spins started along c. All the others leave it out. In our tests on six compounds, our DFT code and VASP differed by 0.01 eV per atom on average in the coupling's effect on the formation energy.", "The hull is built from a list of measured and predicted phases of these elements, in the same method. Most of those were relaxed by a learned potential and then loosely by DFT, which in a few left the potential's cell as it was.", "In our tests the cohesive energies of 22 transition metals missed by 0.4 eV per atom on average, and a compound carries its elements' errors in proportion.", "The states at the Fermi level are averaged over about 0.1 eV.", "A label such as Pd1 counts that element's sites, in the structure's order.", "The formation energy is relative to fcc Pd (ferromagnetic in r²SCAN, unlike the real metal; the moments lower that metal by about 10 meV per Pd atom), fcc Pt and fcc Au.", "Our list of phases has no other structure of this formula, so none was compared."], "caution": "Some of these results are doubtful; see the notes after them.", "structure": {"cell": {"a": 4.855, "b": 4.852, "c": 8.413, "alpha": 89.97, "beta": 106.64, "gamma": 99.47}, "sites": [["Pd", "2i", -0.0011, 0.5038, 0.1629], ["Pd", "2i", 0.0008, 0.001, 0.6691], ["Pd", "2i", 0.4997, 0.2478, 0.5837], ["Pd", "2i", 0.5002, 0.2467, 0.9173], ["Pt", "1a", 0, 0, 0], ["Au", "1g", 0, 0.5, 0.5], ["Au", "2i", 0.4975, 0.2514, 0.2492]], "relaxed_in": "r²SCAN", "before_relaxation": {"source": "a calculated one from the Alexandria database", "space_group": "P-1", "cell": {"a": 4.897, "b": 4.902, "c": 8.485, "alpha": 90.12, "beta": 106.45, "gamma": 99.55}, "sites": [["Pd", "2i", 0.0002, 0.5039, 0.1631], ["Pd", "2i", 0.0006, 0.0011, 0.6692], ["Pd", "2i", 0.4991, 0.2478, 0.5834], ["Pd", "2i", 0.4996, 0.247, 0.9174], ["Pt", "1a", 0, 0, 0], ["Au", "1g", 0, 0.5, 0.5], ["Au", "2i", 0.498, 0.251, 0.2491]]}}, "values": {"formation_energy_eV_per_atom": -0.046, "energy_above_hull_meV_per_atom": 19, "cohesive_energy_eV_per_atom": 4.11, "band_gap_eV": 0.0, "states_at_fermi_level_per_eV_per_atom": 1.14, "unenhanced_sommerfeld_coefficient_mJ_per_K2_per_mol_of_atoms": 2.69, "density_g_per_cm3": 14.53, "volume_Å3_per_atom": 15.59, "magnetic_order": "ferromagnetic", "kind_of_order_is_decided_in_this_method": false, "net_moment_μB_per_formula_unit": 2.28, "formation_energy_with_spin_orbit_eV_per_atom": -0.057, "band_gap_with_spin_orbit_eV": 0.0, "dimensions_of_bonding": 3, "is_polar": false, "nearest_neighbours_Å": {"Pd–Pd": 2.74, "Pd–Pt": 2.77, "Pd–Au": 2.79}, "neighbours": {"Pd1 and Pd4": "7 Pd at 2.74 to 2.83 Å, 2 Pt at 2.77 to 2.80 Å and 3 Au at 2.80 to 2.83 Å [cuboctahedron]", "Pd2": "1 Pt at 2.79 Å, 7 Pd at 2.79 to 2.84 Å and 4 Au (1 at 2.79, 1 at 2.81 and 2 at 2.82 Å) [cuboctahedron]", "Pd3": "7 Pd at 2.79 to 2.83 Å and 5 Au (2 at 2.80 and 3 at 2.81 Å) [cuboctahedron]", "Pt": "10 Pd (2 at 2.77, 4 at 2.79 and 4 at 2.80 Å) and 2 Au at 2.80 Å [cuboctahedron]", "Au1": "10 Pd (6 at 2.81, 2 at 2.82 and 2 at 2.83 Å) and 2 Au at 2.82 Å [cuboctahedron]", "Au2": "10 Pd at 2.79 to 2.83 Å, 1 Pt at 2.80 Å and 1 Au at 2.82 Å [cuboctahedron]"}, "lowest_mixture_of_other_formulas": [{"formula": "PdAu", "space_group": "I4_1/amd", "share_of_atoms": 0.5, "formation_energy_eV_per_atom": -0.111, "structure_is_from": "our own calculations"}, {"formula": "Pd7Pt", "space_group": "Fm-3m", "share_of_atoms": 0.333, "formation_energy_eV_per_atom": -0.015, "structure_is_from": "Alexandria"}, {"formula": "Pd3Pt", "space_group": "Cmmm", "share_of_atoms": 0.167, "formation_energy_eV_per_atom": -0.026, "structure_is_by_analogy": true}], "energy_above_that_mixture_meV_per_atom": 19}, "notes_on_the_results": {"notes": ["The magnetic order is undecided, since the lowest states are too close to rank with confidence. DFT often gives a metal weak moments that the real one lacks, so this one's may not be real.", "Its states at the Fermi level have no value with spin–orbit coupling, since the ground state and the further runs with it and without it don't all have the same net moment, which may or may not be the coupling's doing.", "The moments vanish in a run with spin–orbit coupling, so the magnetic order that is given may exist only without it."]}, "run_times": {"relaxation_and_ground_state": ["The learned potential PET-MAD, first guess at the structure, which DFT may not use (12 atoms): 12 s on 4 vCPUs (AMD EPYC).", "Our DFT code, r²SCAN single point (12 atoms, 60 k-points, spin-polarised): 17 s on 4 vCPUs (AMD EPYC).", "Our DFT code, r²SCAN single point, 50 runs: from 10 s (12 atoms, 210 k-points, light settings) to 3.4 min (24 atoms, 280 k-points, spin-polarised) on 16 vCPUs, summing to 33 min.", "Our DFT code, r²SCAN relaxation, 3 runs: from 48 s (12 atoms, 224 k-points, spin-polarised, 5 steps) to 3.2 min (24 atoms, 280 k-points, spin-polarised, 4 steps) on 16 vCPUs (Intel Xeon), summing to 5.1 min.", "Our DFT code, r²SCAN single point, 14 runs (24 atoms, spin-polarised, light settings): from 73 s to 5.2 min (both of those: 112 k-points) on 16 vCPUs, summing to 34 min.", "Our DFT code, r²SCAN single point with band energies, 2 runs (12 atoms, 560 k-points, bands at 325 k-points, spin-polarised): 46 to 82 s each on 16 vCPUs (AMD EPYC).", "Our DFT code, r²SCAN single point with density of states, 2 runs (12 atoms, 108 k-points, 864-point k-mesh for the density of states, spin-polarised): 31 to 53 s each on 16 vCPUs (Intel Xeon).", "Our DFT code, r²SCAN+SOC single point with density of states, 2 runs (12 atoms, 108 k-points, 864-point k-mesh for the density of states): 2.4 to 5.3 min each on 16 vCPUs.", "Our DFT code, r²SCAN+SOC single point with density of states (12 atoms, 108 k-points, 864-point k-mesh for the density of states): 9.1 min on 32 vCPUs (AMD EPYC).", "Together these used 27 vCPU-hours."]}}